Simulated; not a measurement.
{"formula": "Ba2YCu3O7", "space_group": "Pmmm", "property": "relaxed structure and ground state", "method": {"name": "rev-vdW-DF2", "program": "VASP 6.6.1", "in_general": "The crystal is relaxed with density functional theory in VASP, a plane-wave PAW code, using rev-vdW-DF2, a nonlocal van der Waals functional, with spin. DFT starts from a learned potential's guess (PET-MAD or PET-OMat) where that lies near the starting structure, and from the starting structure too where the guess goes far. A few collinear magnetic orders are tried wherever a moment survives, and the relaxation keeps the starting symmetry unless such an order lowers it. All this is at 0 K, for perfectly ordered crystals, without zero-point energy, spin–orbit coupling or a Hubbard U. VASP gives the energies, forces and stresses, and our own optimiser moves the atoms and the cell, with the stress corrected for the finite cutoff."}, "structure": {"cell": {"a": 3.804, "b": 3.907, "c": 11.628}, "sites": [["Ba", "2q", 0, 0, 0.319], ["Y", "1a", 0, 0, 0], ["Cu", "1h", 0.5, 0.5, 0.5], ["Cu", "2t", 0.5, 0.5, 0.1478], ["O", "1d", 0.5, 0, 0.5], ["O", "2r", 0, 0.5, 0.1204], ["O", "2s", 0.5, 0, 0.1231], ["O", "2t", 0.5, 0.5, 0.3388]], "relaxed_in": "rev-vdW-DF2", "starting_structure": "a measured one from the Crystallography Open Database", "before_relaxation": {"space_group": "Pmmm", "cell": {"a": 3.814, "b": 3.881, "c": 11.639}, "sites": [["Ba", "2q", 0, 0, 0.3173], ["Y", "1a", 0, 0, 0], ["Cu", "1h", 0.5, 0.5, 0.5], ["Cu", "2t", 0.5, 0.5, 0.1455], ["O", "1d", 0.5, 0, 0.5], ["O", "2r", 0, 0.5, 0.1225], ["O", "2s", 0.5, 0, 0.123], ["O", "2t", 0.5, 0.5, 0.3412]]}}, "values": {"volume_Å3_per_atom": 13.29, "density_g_per_cm3": 6.4, "formation_energy_eV_per_atom": -2.006, "band_gap_eV": 0.0, "magnetic_order": "none"}, "measured": ["Measured at an unlisted temperature: a = 3.814 Å, b = 3.881 Å and c = 11.639 Å (Capponi et al., Europhysics Letters (EPL), 1987; COD 1001455). The relaxed volume is 0.3% larger. In the measured cell, the relaxed fractional coordinates put every atom within 0.03 Å of its measured place."], "notes_on_the_results": {"notes": ["Relaxed Ba₂YCu₃O₇: space group Pmmm, 13 atoms in the primitive cell, 13.29 Å³ per atom, 6.40 g/cm³", "Neighbours: Ba has 10 O at 2.74 to 3.02 Å. Y has 8 O (4 at 2.38 and 4 at 2.40 Å) [YO₈ cube]. Cu1 has 4 O (2 at 1.87 and 2 at 1.95 Å) [CuO₄ square]. Cu2 has 5 O (2 at 1.93, 2 at 1.97 and 1 at 2.22 Å) [CuO₅ square pyramid]. O1 has 2 Cu at 1.95 Å (180° apart) and 4 Ba at 2.84 Å. O2 and O3 have 2 Cu at 1.93 to 1.97 Å (161 to 163° apart), 2 Y at 2.38 to 2.40 Å and 2 Ba at 2.97 to 3.02 Å. O4 has 2 Cu at 1.87 and 2.22 Å (180° apart) and 4 Ba at 2.74 Å. The shortest Y–Cu distance is 3.22 Å, Ba–Cu 3.38 Å, Cu–Cu 3.44 Å, Ba–Y 3.71 Å, Ba–Ba 3.80 Å and Y–Y 3.80 Å.", "Formation energy: −2.006 eV per atom, from bcc Ba (space group Im-3m), hcp Y (space group P6_3/mmc), fcc Cu (space group Fm-3m) and O₂ molecules.", "Magnetism: no moments. No lower state came from starting with parallel or opposed spins.", "Band gap (rev-vdW-DF2): none, so it is a metal. The density of states at the Fermi level, averaged over about 0.1 eV, is 0.30 per eV per atom."]}, "run_times": {"this_calculation": ["VASP, rev-vdW-DF2 single point, 8 runs (13 atoms): from 76 s (96 k-points, light settings) to 3.4 min (270 k-points) on 16 vCPUs (AMD EPYC), summing to 16 min.", "VASP, rev-vdW-DF2 single point, 4 runs (26 atoms, 48 k-points, spin-polarised, light settings): 3.2 to 4.2 min each on 32 vCPUs, summing to 15 min.", "The learned potential PET-OMat, finite-difference Hessian to precondition DFT's relaxation (13 atoms): 11 s on 4 vCPUs (AMD EPYC).", "VASP, rev-vdW-DF2 relaxation (13 atoms, 120 k-points, 4 steps): 8.9 min on 16 vCPUs (Intel Xeon).", "VASP, rev-vdW-DF2 single point with band energies (13 atoms, 270 k-points, bands at 142 k-points): 4.0 min on 16 vCPUs (Intel Xeon).", "Together these used 16 vCPU-hours."]}}